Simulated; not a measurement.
{"formula": "VRuPt2", "space_group": "P4/mmm", "property": "magnetic ground state among collinear orders", "method": {"name": "r²SCAN", "program": "dft", "known_error": "On metals of V to Ni other than oxides and halides in our tests, it told rightly whether a magnet has a net moment or is an antiferromagnet in 82 of 96, made strong magnets' net moments 14% too large on average, and gave moments to 13 of 22 that have no magnetic order. Its competing phases and elements may have used any of our builds. Put on one zero, their energies agreed within 0.13 meV per atom in nine of ten, but about one magnetic run in fifty ended in another state."}, "notes": ["The moments are spins alone, and a site's is that within a sphere whose radius is about 0.4 of its atom's shortest bond.", "The values with spin–orbit coupling rest on a further run, with no atom moved and the spins started along c. All the others leave it out.", "The polarisation is averaged over about 0.1 eV.", "Moments that are too large can reverse the polarisation's sign, as they do in iron.", "In our tests r²SCAN made most magnetic metals' net moments too large, a few by over half. A weak moment can be several times too large, and even a large one may not be real."], "caution": "Some of these results are doubtful; see the notes after them.", "values": {"magnetic_order": "ferrimagnetic", "kind_of_order_is_decided_in_this_method": true, "net_moment_μB_per_formula_unit": 0.42, "magnetisation_T": 0.086, "site_moments_μB": {"V": 1.12, "Ru": -0.58, "Pt": -0.09}, "spin_polarisation_at_fermi_level_percent": 26, "with_spin_orbit": {"sizes_of_spin_moments_μB": {"V": 1.11, "Ru": 0.57}, "net_spin_moment_μB_per_formula_unit": 0.43}, "without_it_on_the_same_k_points": {"sizes_of_spin_moments_μB": {"V": 1.12, "Ru": 0.59}, "net_spin_moment_μB_per_formula_unit": 0.41}, "list_of_orders": [{"order": "the ground state's order (spins opposed in all of the Ru–V pairs at 2.68 Å, none of the V–V pairs at 3.80 Å and none at 3.95 Å)", "energy_meV_per_magnetic_atom": 0}, {"order": "spins opposed in all of the V–V pairs at 3.80 Å and all at 3.95 Å (no moment on Ru)", "energy_meV_per_magnetic_atom": 13.7}, {"order": "spins opposed in all of the Ru–V pairs at 2.68 Å, none of the V–V pairs at 3.80 Å and all at 3.95 Å (0.4 μB on Ru)", "energy_meV_per_magnetic_atom": 14.5}]}, "structure": {"cell": {"a": 3.794, "c": 3.955}, "sites": [["V", "1a", 0, 0, 0], ["Ru", "1c", 0.5, 0.5, 0], ["Pt", "2e", 0, 0.5, 0.5]], "relaxed_in": "r²SCAN", "starting_structure": "a calculated one from the Alexandria database"}, "ground_state": {"method": "r²SCAN", "program": "dft", "energy_above_hull_meV_per_atom": 28}, "notes_on_the_results": {"notes": ["By their coarse meshes of k-points, the list's energies can be several meV off.", "Spins are opposed in all of the Ru–V pairs at 2.68 Å and in none of the Ru–Ru pairs at 3.79 Å.", "This is the lowest state found from ten collinear starts. The list's distances and energies, per V or Ru atom, are from rougher runs with fewer k-points, on the structure relaxed from parallel spins. Some spins of a parallel start turned over by themselves, so there is no relaxed parallel state to compare with. The list leaves out further states, from +26 up."]}}